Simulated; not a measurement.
{"formula": "LaAcN2", "space_group": "R-3m", "property": "orbital make-up of the electronic states", "method": {"name": "r²SCAN, with Löwdin's projections of the states", "program": "our DFT code", "known_error": "In our tests on 61 crystals, our DFT code and VASP agreed within 0.05 eV on a centre and 1 point on a share nine times in ten, but another choice of orbitals often changes a share by 10 to 60% of itself, and typically moves a centre by 0.1 eV, or by 0.3 for an early metal's d and 0.7 for a metal's p."}, "notes": ["Our DFT code projects the states on free atoms' orbitals, made orthogonal by Löwdin's method, and our own script averages over energy, so counts and shares are approximate.", "A shell's centre is the mean energy of the middle 80% of its filled states, over all its element's atoms, and its marks are the means around their 10% and 90% points. Its count includes its share of the bonds, so a formally empty shell has one too.", "What a shell has below the lowest energy that is counted, as in the 2s bands of N, O and F, is left out, so its count can be short.", "Energies are from the valence-band top, and states are counted down to −12 eV. A shell may have gaps between its marks, so its centre is a mean and needn't be a level. Weight in a distant band can pull a mark far out, and the centre too.", "The shares of the highest filled and the lowest empty state are means over any states that are degenerate with them. Those within 0.3 eV can differ, since a flatter band nearby can outweigh that state.", "The rest of the states lies in shells that aren't named, such as most elements' outer s, or in no orbital, as between the atoms. Most metals' empty p shells aren't projected on, so their neighbours' counts and shares take in part of that weight.", "The d shells of La and Ac are wide enough to take in part of the neighbours' states, so their weight in the filled states can be too high.", "The f shell of La is empty in the free atom, so its count is mixed in from other states, and its weight in the filled states depends much on the projection.", "The f shell of Ac is empty in the free atom, so its count is mixed in from other states, and its weight in the filled states depends much on the projection.", "The values leave out spin–orbit coupling.", "The remaining notes are on the crystal's structure and ground state.", "With spin–orbit coupling a gap in r²SCAN is usually too narrow, so it needn't be nearer the real one than the gap without."], "caution": "The crystal's structure or ground state is in some doubt; see the notes after the results.", "structure": {"cell": {"a": 3.831, "c": 18.791}, "sites": [["La", "3a", 0, 0, 0], ["Ac", "3b", 0, 0, 0.5], ["N", "6c", 0, 0, 0.2529]], "relaxed_in": "r²SCAN", "starting_structure": "a calculated one from the Alexandria database"}, "values": {"filled_shells": {"La 5d": {"electrons_per_atom": 1.5, "centre_eV": -1.72, "lower_mark_eV": -6.3, "upper_mark_eV": -0.7}, "La 4f": {"electrons_per_atom": 0.2, "centre_eV": -1.26, "lower_mark_eV": -4.8, "upper_mark_eV": -0.6}, "Ac 6d": {"electrons_per_atom": 1.4, "centre_eV": -1.78, "lower_mark_eV": -7.2, "upper_mark_eV": -0.7}, "Ac 5f": {"electrons_per_atom": 0.4, "centre_eV": -2.4, "lower_mark_eV": -11.1, "upper_mark_eV": -0.7}, "N 2p": {"electrons_per_atom": 4.0, "centre_eV": -1.38, "lower_mark_eV": -2.4, "upper_mark_eV": -0.6}}, "shares_within_0.3_eV_of_the_valence_band_top_percent": {"N 2p": 81, "La 5d": 4, "Ac 6d": 3, "the rest": 12}, "shares_within_0.3_eV_of_the_conduction_band_bottom_percent": {"Ac 6d": 45, "La 5d": 43, "N 2p": 8, "Ac 5f": 2, "La 4f": 1, "the rest": 1}, "shares_of_the_highest_filled_state_percent": {"N 2p": 87, "Ac 5f": 1, "the rest": 12}, "shares_of_the_lowest_empty_state_percent": {"Ac 6d": 51, "La 5d": 49}}, "ground_state": {"method": "r²SCAN", "program": "our DFT code", "energy_above_hull_meV_per_atom": 22, "magnetic_order": "none"}, "notes_on_the_results": {"notes": ["The remaining notes are on the crystal's structure and ground state.", "In r²SCAN, a gap as narrow as this crystal's is often half the real one, or less.", "Spin–orbit coupling takes the ground state's density of states at the Fermi level from 0.00 to 0.02 per eV per atom."]}, "run_times": {"this_property": ["Our DFT code, r²SCAN single point with density of states (4 atoms, 9×9×9 k-mesh, 17×17×17 k-mesh for the density of states): 17 s on 4 vCPUs (AMD EPYC)."]}}